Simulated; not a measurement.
{"formula": "K4P21I", "space_group": "Cmcm", "property": "spin–orbit splittings at the band edges", "method": {"name": "r²SCAN with spin–orbit coupling", "program": "dft", "known_error": "In our tests on 11 semiconductors with no atom heavier than tellurium, r²SCAN's split-off energies were typically 5% under the measured ones (in Carrier and Wei, arXiv:cond-mat/0403409), while its gaps are usually too narrow, and its spin splittings have had only one test against measurement (Sakano et al., arXiv:1205.3005)."}, "notes": ["The bands, and so the gap, were made self-consistent with spin–orbit coupling, with no atom moved.", "The crystal has an inversion, which with time reversal keeps every level twofold, so no band's spins are split.", "Coordinates of k are in the reciprocal axes of the conventional cell.", "The remaining notes are on the crystal's structure and ground state.", "The gap in r²SCAN+rVV10 is typically 20 to 30% too narrow, by our tests."], "structure": {"cell": {"a": 21.839, "b": 12.762, "c": 9.739}, "sites": [["K", "8e", 0.1209, 0, 0], ["K", "8g", 0.0866, 0.3347, 0.25], ["P", "4c", 0, 0.5352, 0.25], ["P", "8f", 0, 0.3543, 0.5843], ["P", "8g", 0.1749, 0.5495, 0.25], ["P", "8g", 0.2193, 0.2261, 0.25], ["P", "8g", 0.227, 0.0582, 0.25], ["P", "16h", 0.0745, 0.2423, 0.6337], ["P", "16h", 0.1509, 0.3433, 0.5743], ["P", "16h", 0.2208, 0.2172, 0.583], ["I", "4c", 0, 0.0939, 0.25]], "relaxed_in": "r²SCAN+rVV10", "starting_structure": "a measured one from the Crystallography Open Database"}, "values": {"r²SCAN_gap_without_the_coupling_eV": 1.3, "r²SCAN_gap_with_the_coupling_eV": 1.3, "valence_top_at": "zone-boundary point k = (0.5, 0.5, 0)", "conduction_bottom_at": "zone-boundary point k = (1, 0, 0)", "valence_spin_splitting_meV": 0, "valence_spin_splitting_coefficient_α_eV_Å": 0, "conduction_spin_splitting_meV": 0, "conduction_spin_splitting_coefficient_α_eV_Å": 0}, "ground_state": {"method": "r²SCAN+rVV10", "program": "dft", "energy_above_hull_meV_per_atom": 0, "magnetic_order": "none"}, "notes_on_the_results": {"notes": ["Without the coupling, neither edge is a threefold level that lies clear of the other bands, so no split-off energy is given."]}, "run_times": {"this_property": ["r²SCAN single point (52 atoms, 8 k-points): 24 s on 4 vCPUs (AMD EPYC).", "r²SCAN single point (52 atoms, 36 k-points): 22 s on 16 vCPUs (AMD EPYC).", "r²SCAN single point with band energies, 2 runs (52 atoms, 8 k-points): 28 s (bands at 31 k-points) and 33 s (bands at 32 k-points) on 16 vCPUs (AMD EPYC).", "r²SCAN+SOC single point with band energies (52 atoms, 8 k-points, with a search for the band edges over many further k-points): 61 s on 16 vCPUs (AMD EPYC).", "Together these used 40 vCPU-minutes."]}}